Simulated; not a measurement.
{"formula": "Ni9S8", "space_group": "Fm-3m", "property": "electric field gradients and quadrupole couplings", "method": {"name": "r²SCAN", "program": "our DFT code", "known_error": "In our tests on 74 crystals, none a known magnet or with a U, 83 quadrupole couplings lay typically 10% from the measured ones, but small ones can be far off, and in four salts with nearly degenerate d orbitals Fe's Mössbauer splittings were mostly 1.6 to 3 times too large."}, "notes": ["The gradients are for atoms at rest. Vzz is the tensor's principal value of largest size. A coupling is the size of eQVzz/h, for the isotope's tabulated quadrupole moment Q (Stone, IAEA, INDC(NDS)-0833, 2021). A site's number counts its element's sites in the structure's order.", "The gradients are those of the magnetic state, whose order, uneven filling of the orbitals or slight distortion can give a site a gradient or an asymmetry that the structure's symmetry forbids. Where it makes a site's atoms differ, the largest is given. An NQR line leaves out the hyperfine field of that order, which would split it.", "The remaining notes are on the crystal's structure and ground state.", "r²SCAN can give a metal moments that are too large, or that the real one lacks, and can choose the wrong order."], "caution": "Some of these results are doubtful; see the notes after them.", "values": {"sites": {"Ni1": {"Vzz_1e21_V_per_m2": 0.0}, "Ni2": {"Vzz_1e21_V_per_m2": -5.14, "asymmetry": 0.0, "isotope": "61Ni", "quadrupole_coupling_size_MHz": 20.1, "highest_NQR_line_MHz": 10.1}, "S1": {"Vzz_1e21_V_per_m2": 0.0}, "S2": {"Vzz_1e21_V_per_m2": -1.77, "asymmetry": 0.0, "Vzz_axis": "along ⟨100⟩ (towards a neighbouring Ni)", "isotope": "33S", "quadrupole_coupling_size_MHz": 2.97, "highest_NQR_line_MHz": 1.49}}}, "structure": {"cell": {"a": 10.006}, "sites": [["Ni", "4a", 0, 0, 0], ["Ni", "32f", 0.3731, 0.3731, 0.3731], ["S", "8c", 0.25, 0.25, 0.25], ["S", "24e", 0.2428, 0, 0]], "relaxed_in": "r²SCAN", "starting_structure": "a guess, made by putting other elements into another crystal's structure, and relaxing or resizing it with learned potentials"}, "ground_state": {"method": "r²SCAN", "program": "our DFT code", "energy_above_hull_meV_per_atom": 26, "magnetic_order": "ferromagnetic"}, "notes_on_the_results": {"notes": ["At S2, a coarser mesh of k-points changes the gradient by 5%.", "By Löwdin's projections, S2's p orbital along the axis of Vzz holds 1.60 electrons, and the two across it 1.52 each on average. These counts move charge from anions to cations, so they compare only between sites with like neighbours, and to about 0.03 electron. In our tests an imbalance of under 0.2 electron followed the gradient poorly.", "The gradient at Ni2 is less sure than the known error says. In our repeats of gradients over 0.3 × 10²¹ V/m² that passed our other checks, our DFT code's and VASP's sizes differed by over a quarter at 17 of 48 sites of Ni and 12 of 44 of Ir, against 4% of all others.", "At Ni2, a coarser mesh of k-points may change the gradient by up to a quarter, or by 0.04 × 10²¹ V/m² where it is small.", "The remaining notes are on the crystal's structure and ground state.", "Another structure of this formula, one from the Materials Project in space group C222, lies 9 meV per atom below the crystal."]}, "run_times": {"this_property": ["Our DFT code, r²SCAN single point with electric field gradients, 2 runs (17 atoms, spin-polarised): 26 s (7×7×7 k-mesh) and 36 s (9×9×9 k-mesh) on 16 vCPUs (Intel Xeon).", "Our DFT code, r²SCAN single point (17 atoms, 432 k-points, spin-polarised): 17 s on 16 vCPUs (AMD EPYC).", "Together these used 21 vCPU-minutes."]}}